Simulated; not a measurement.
{"formula": "Ba3AuN", "space_group": "P2_1/m", "property": "electric field gradients and quadrupole couplings", "method": {"name": "r²SCAN+rVV10", "program": "dft", "known_error": "These runs use's own PAW data, which differ from the ground state's."}, "notes": ["The gradients are for atoms at rest. Vzz is the tensor's principal value of largest size. A coupling is the size of eQVzz/h, for the isotope's tabulated quadrupole moment Q (Stone, IAEA, INDC(NDS)-0833, 2021). A site's number counts its element's sites in the structure's order.", "Spin–orbit coupling is left out, which can move the gradients at and beside Au. In our tests it moved some heavy elements' by next to nothing, and Bi's in Bi₂Se₃ by over half."], "caution": "Some of these results are doubtful; see the notes after them.", "structure": {"cell": {"a": 7.382, "b": 5.713, "c": 8.964, "beta": 106.31}, "sites": [["Ba", "2e", -0.0195, 0.25, 0.1196], ["Ba", "2e", 0.3436, 0.25, 0.825], ["Ba", "2e", 0.7542, 0.25, 0.6045], ["Au", "2e", 0.4573, 0.25, 0.2362], ["N", "2e", 0.0207, 0.25, 0.8439]], "relaxed_in": "r²SCAN+rVV10", "starting_structure": "a calculated one from the Alexandria database"}, "values": {"sites": {"Ba1": {"Vzz_1e21_V_per_m2": 18.4, "asymmetry": 0.83, "isotope": "137Ba", "quadrupole_coupling_size_MHz": 105, "highest_NQR_line_MHz": 58.2}, "Ba2": {"Vzz_1e21_V_per_m2": -12.1, "asymmetry": 0.18, "isotope": "137Ba", "quadrupole_coupling_size_MHz": 69.1, "highest_NQR_line_MHz": 34.8}, "Ba3": {"Vzz_1e21_V_per_m2": -21.2, "asymmetry": 0.14, "isotope": "137Ba", "quadrupole_coupling_size_MHz": 121, "highest_NQR_line_MHz": 60.6}, "Au": {"Vzz_1e21_V_per_m2": -19.7, "asymmetry": 0.08, "Vzz_axis": "at 63° to its shortest bond (to Ba)", "isotope": "197Au", "quadrupole_coupling_size_MHz": 261, "highest_NQR_line_MHz": 130}, "N": {"Vzz_1e21_V_per_m2": -0.27, "asymmetry": 0.1, "isotope": "14N", "quadrupole_coupling_size_MHz": 0.136, "highest_NQR_line_MHz": 0.105}}}, "ground_state": {"method": "r²SCAN+rVV10", "program": "dft", "energy_above_hull_meV_per_atom": 88, "magnetic_order": "none", "kind_of_order_is_decided_in_this_method": false}, "notes_on_the_results": {"notes": ["By Löwdin's projections in the DFT code, Au's d orbitals hold 9.74 electrons, and dxy + dx²−y² − (dxz + dyz)/2 − dz² is 0.00, with z along the axis of Vzz. These counts move charge from anions to cations, so they compare only between sites with like neighbours, and to about 0.03 electron. A positive imbalance makes Vzz more positive, but uneven p orbitals, which aren't counted, often outweigh it.", "The gradient at Au is less sure than the known error says. Those of linear gold(I) were 11 to 38% too small, and those of square-planar gold(III) up to 1.9 mm/s off, most of all where the measured one is near zero.", "At Ba1, Ba2, Ba3 and N, a coarser mesh of k-points may change the gradient by up to a quarter, or by 0.04 × 10²¹ V/m² where it is small.", "Where the asymmetry is near 1, Vzz's sign and axis say little.", "The remaining notes are on the crystal's structure and ground state.", "The crystal's relaxation moved far from the starting structure."]}, "run_times": {"this_property": ["r²SCAN+rVV10 single point with electric field gradients (10 atoms, 1,080 k-points): 35 s on 16 vCPUs (Intel Xeon).", "r²SCAN+rVV10 single point with electric field gradients on a coarser k-mesh as a check (10 atoms, 504 k-points): 70 s on 4 vCPUs (Intel Xeon).", "r²SCAN+rVV10 single point (10 atoms, 252 k-points): 22 s on 16 vCPUs (Intel Xeon).", "Together these used 20 vCPU-minutes."]}}